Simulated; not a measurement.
{"formula": "Li3Co3CrO8", "space_group": "C2/m", "property": "relaxed structure and formation energy", "method": {"name": "r²SCAN+U (U = 2.3 eV on Co and 1 eV on Cr)", "program": "dft", "known_error": "On oxides and halides with a U in our tests, it missed measured formation enthalpies by 0.03 eV per atom and volumes by 1% on average. Its competing phases and elements may have used any of our builds. Put on one zero, their energies agreed within 0.13 meV per atom in nine of ten, but about one magnetic run in fifty ended in another state."}, "notes": ["A learned potential took the relaxation's first steps, and DFT finished it. No distortion of lower symmetry was looked for, except any that an order of spins or orbitals brings, so the crystal may be unstable against one.", "The hull is built from a list of measured and predicted phases of these elements, in the same method. Most of those were relaxed by a learned potential and then loosely by DFT, which in a few left the potential's cell as it was.", "The energies of the metals with a U, and of O₂, F₂ and Cl₂, each have a shift that is fitted to measured formation enthalpies.", "A label such as Li1 counts that element's sites, in the structure's order.", "The formation energy is relative to bcc Li, Co's fitted energy, Cr's fitted energy and O₂'s fitted energy.", "Its gap is called direct or indirect in the zone of the magnetic cell, which is twice as large as the crystal's primitive cell and folds its bands.", "r²SCAN+U can choose the wrong magnetic order, or give one to a crystal that really has none."], "caution": "Some of these results are doubtful; see the notes after them.", "structure": {"cell": {"a": 9.792, "b": 5.587, "c": 5.689, "beta": 123.47}, "sites": [["Li", "2a", 0, 0, 0], ["Li", "4e", 0.25, 0.25, 0], ["Co", "2c", 0, 0, 0.5], ["Co", "4f", 0.25, 0.25, 0.5], ["Cr", "2d", 0, 0.5, 0.5], ["O", "4i", 0.2314, 0, 0.7098], ["O", "4i", 0.2594, 0, 0.2767], ["O", "8j", 0.0145, 0.2506, 0.2875]], "relaxed_in": "r²SCAN+U (U = 2.3 eV on Co and 1 eV on Cr)", "before_relaxation": {"source": "a calculated one from the Materials Project", "space_group": "C2/m", "cell": {"a": 10.139, "b": 5.832, "c": 5.898, "beta": 124.56}, "sites": [["Li", "2a", 0, 0, 0], ["Li", "4e", 0.25, 0.25, 0], ["Co", "2c", 0, 0, 0.5], ["Co", "4f", 0.25, 0.25, 0.5], ["Cr", "2d", 0, 0.5, 0.5], ["O", "4i", 0.2252, 0, 0.7146], ["O", "4i", 0.2564, 0, 0.2767], ["O", "8j", 0.0071, 0.2365, 0.2854]]}}, "values": {"formation_energy_eV_per_atom": -1.73, "energy_above_hull_meV_per_atom": 63, "band_gap_eV": 0.58, "gap_is_direct": true, "least_direct_gap_eV": 0.58, "density_g_per_cm3": 4.83, "volume_Å3_per_atom": 8.65, "magnetic_order": "antiferromagnetic", "kind_of_order_is_decided_in_this_method": false, "net_moment_μB_per_formula_unit": 0.0, "dimensions_of_bonding": 3, "is_polar": false, "nearest_neighbours_Å": {"Co–O": 1.89, "Cr–O": 1.9, "Li–O": 2.07}, "neighbours": {"Li1 and Li2": "6 O at 2.07 to 2.17 Å [LiO₆ octahedron, angles 82 to 98°]", "Co1 and Co2": "6 O at 1.89 to 1.92 Å [CoO₆ octahedron, angles 84 to 96°]", "Cr": "6 O (4 at 1.90 and 2 at 1.97 Å) [CrO₆ octahedron, angles 86 to 94°]", "O1": "3 Co (1 at 1.89 and 2 at 1.91 Å) and 2 Li at 2.09 Å", "O2": "2 Co at 1.92 Å, 1 Cr at 1.97 Å and 3 Li (2 at 2.07 and 1 at 2.13 Å)", "O3": "1 Cr at 1.90 Å, 2 Co at 1.91 and 1.92 Å and 2 Li at 2.10 and 2.17 Å"}, "shortest_distances_of_other_pairs_Å": {"Li–Li": 2.79, "Co–Co": 2.79, "Co–Cr": 2.79, "Li–Co": 2.84, "Li–Cr": 2.89}, "lowest_mixture_of_other_formulas": [{"formula": "LiCoO2", "space_group": "R-3m", "share_of_atoms": 0.533, "formation_energy_eV_per_atom": -1.699, "structure_is_from": "the Materials Project"}, {"formula": "Li2CrO4", "space_group": "R-3", "share_of_atoms": 0.233, "formation_energy_eV_per_atom": -2.08, "structure_is_from": "the Materials Project"}, {"formula": "Co3O4", "space_group": "Fd-3m", "share_of_atoms": 0.117, "formation_energy_eV_per_atom": -1.309, "structure_is_from": "the Materials Project"}, {"formula": "CoCr2O4", "space_group": "Fd-3m", "share_of_atoms": 0.117, "formation_energy_eV_per_atom": -2.13, "structure_is_from": "the Materials Project"}], "energy_above_that_mixture_meV_per_atom": 63}, "notes_on_the_results": {"notes": ["Through its 6 O, Li1 shares edges with 4 Li and 6 Co, and corners with 6 Cr. Through its 6 O, Li2 shares edges with 4 Li, 4 Co and 2 Cr, and corners with 6 Co. Through its 6 O, Co1 shares edges with 6 Li, 4 Co and 2 Cr. Through its 6 O, Co2 shares edges with 4 Li, 4 Co and 2 Cr, and corners with 6 Li. Through its 6 O, Cr shares edges with 4 Li and 6 Co, and corners with 6 Li.", "Another structure of this formula, one from the Materials Project in space group R-3m, lies 15 meV per atom above the crystal.", "The magnetic order is undecided, since the lowest states are too close to rank with confidence.", "The gap depends on the order: in r²SCAN+U and on the same k-points, another state, with a net moment of 2.0 μB per formula unit, has a gap that is 0.10 eV narrower.", "Occupations of the d shells' natural orbitals, out of 1 for each spin, with U = 2.3 eV on Co and 1 eV on Cr: Co1, majority 1.00, 0.99, 0.97, 0.36, 0.35 and minority 0.99 × 3, 0.34 × 2; Co2, majority 1.00 × 2, 0.98, 0.35, 0.32 and minority 1.00, 0.99 × 2, 0.33, 0.32; Cr, majority 0.98 × 2, 0.42, 0.40, 0.37 and minority 0.34, 0.31, 0.18, 0.14, 0.13.", "The electrons with a U may settle in several states, and this is the lowest that a search found in this cell.", "In our tests on oxides of tetravalent or pentavalent Cr, so narrow a gap in r²SCAN with a U was typically a quarter of HSE06's. So it may be several times too narrow, though the only one that we could set against measurement was too wide."]}, "run_times": {"relaxation_and_ground_state": ["The learned potential PET-OMat, first guess at the structure, which DFT may not use (15 atoms): 8 s on 4 vCPUs (Intel Xeon).", "r²SCAN+U single point, 26 runs: from 9 s (30 atoms, 24 k-points, spin-polarised, light settings) to 55 s (15 atoms, 4×4×4 k-mesh, spin-polarised) on 4 vCPUs, summing to 12 min.", "r²SCAN+U single point, 36 runs (spin-polarised): from 9 s (15 atoms, 5×5×5 k-mesh, light settings) to 99 s (60 atoms, 36 k-points, light settings) on 16 vCPUs (Intel Xeon), summing to 18 min.", "r²SCAN+U search for the lowest filling of the orbitals, 4 runs (spin-polarised, light settings): from 42 s (30 atoms, 15 k-points) to 9.3 min (15 atoms, 16 k-points) on 4 vCPUs, summing to 20 min.", "r²SCAN+U relaxation, 10 runs: from 21 s (15 atoms, 300 k-points, 8 steps) to 5.6 min (15 atoms, 600 k-points, spin-polarised, 15 steps) on 16 vCPUs (Intel Xeon), summing to 20 min.", "r²SCAN+U single point, 6 runs (15 atoms, spin-polarised): from 79 s to 2.6 min (both of those: 4×4×4 k-mesh) on 4 vCPUs (Intel Xeon), summing to 13 min.", "r²SCAN+U single point, 2 runs (spin-polarised, light settings): 12 s (15 atoms, 5×5×5 k-mesh) and 29 s (30 atoms, 64 k-points) on 16 vCPUs (Intel Xeon).", "r²SCAN+U relaxation, with its SCF unconverged (15 atoms, 252 k-points, spin-polarised, 2 steps): 5.3 min on 16 vCPUs (Intel Xeon).", "r²SCAN+U relaxation (15 atoms, 252 k-points, spin-polarised, 14 steps): 38 min on 16 vCPUs (Intel Xeon).", "r²SCAN+U single point with band energies, 2 runs (30 atoms, 160 k-points, spin-polarised): 32 s (bands at 17 k-points) and 76 s (bands at 161 k-points) on 16 vCPUs (Intel Xeon).", "Together these used 25 vCPU-hours."]}}